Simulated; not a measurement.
{"formula": "ZnS", "space_group": "P6_3mc", "property": "infrared spectrum", "method": {"name": "r²SCAN, from the harmonic vibrations at Γ and the Born charges", "program": "dft", "known_error": "In our tests of r²SCAN on 200 measured infrared and Raman lines of 41 crystals, half of the frequencies were within 1.6% and nine in ten within 7%, soft ones worst, but no intensity was compared with a measurement."}, "notes": ["By symmetry, the optical modes are 8E2, seen in Raman spectra alone; 7A1 + 7E1, seen in both Raman and infrared spectra; and 8B1, seen in neither.", "Only a few kinds of bond are examined in naming a mode's motion, so it may also stretch others.", "The lines are at their harmonic, transverse frequencies. Stability away from Γ wasn't calculated. Intensities are areas, averaged over directions and for a mole of the formula as it's written. A relative one has the largest as 100, and is null where symmetry forbids the line. Brackets give the direction of the field that is absorbed. Only the main shares of the kinetic energy are given.", "The remaining notes are on the crystal's structure and ground state.", "The gap in r²SCAN is typically 20 to 30% too narrow, by our tests."], "structure": {"cell": {"a": 3.81, "c": 24.913}, "sites": [["Zn", "2a", 0, 0, 0], ["Zn", "2b", "1/3", "2/3", 0.1249], ["Zn", "2b", "1/3", "2/3", 0.3751], ["Zn", "2b", "1/3", "2/3", 0.75], ["S", "2a", 0, 0, 0.0937], ["S", "2b", "1/3", "2/3", 0.2186], ["S", "2b", "1/3", "2/3", 0.4688], ["S", "2b", "1/3", "2/3", 0.8438]], "relaxed_in": "r²SCAN", "starting_structure": "a measured one from the Crystallography Open Database"}, "values": {"infrared_active_lines": 14, "strongest_line_cm-1": 273, "its_intensity_km_per_mol": 351, "total_intensity_km_per_mol": 535, "highest_polar_longitudinal_frequency_cm-1": 342, "lines": [{"frequency_cm-1": 34, "symmetry": "E2", "relative_intensity": null, "raman_active": true, "kinetic_energy": "Zn 69%, S 31%"}, {"frequency_cm-1": 34, "symmetry": "E2", "relative_intensity": null, "raman_active": true, "kinetic_energy": "Zn 69%, S 31%"}, {"frequency_cm-1": 57, "symmetry": "E1 (⊥ c)", "relative_intensity": 0, "raman_active": true, "kinetic_energy": "Zn 72%, S 28%"}, {"frequency_cm-1": 58, "symmetry": "E1 (⊥ c)", "relative_intensity": 0, "raman_active": true, "kinetic_energy": "Zn 72%, S 28%"}, {"frequency_cm-1": 69, "symmetry": "E2", "relative_intensity": null, "raman_active": true, "kinetic_energy": "Zn 75%, S 25%"}, {"frequency_cm-1": 69, "symmetry": "E2", "relative_intensity": null, "raman_active": true, "kinetic_energy": "Zn 75%, S 25%"}, {"frequency_cm-1": 72, "symmetry": "E1 (⊥ c)", "relative_intensity": 0, "raman_active": true, "kinetic_energy": "Zn 76%, S 24%"}, {"frequency_cm-1": 77, "symmetry": "B1", "relative_intensity": null, "raman_active": false, "kinetic_energy": "Zn 70%, S 30%"}, {"frequency_cm-1": 78, "symmetry": "B1", "relative_intensity": null, "raman_active": false, "kinetic_energy": "Zn 70%, S 30%"}, {"frequency_cm-1": 141, "symmetry": "A1 (∥ c)", "relative_intensity": 0, "raman_active": true, "kinetic_energy": "Zn 79%, S 21%"}, {"frequency_cm-1": 142, "symmetry": "A1 (∥ c)", "relative_intensity": 0, "raman_active": true, "kinetic_energy": "Zn 79%, S 21%"}, {"frequency_cm-1": 182, "symmetry": "B1", "relative_intensity": null, "raman_active": false, "kinetic_energy": "Zn 91%"}, {"frequency_cm-1": 183, "symmetry": "B1", "relative_intensity": null, "raman_active": false, "kinetic_energy": "Zn 91%"}, {"frequency_cm-1": 196, "symmetry": "A1 (∥ c)", "relative_intensity": 0, "raman_active": true, "kinetic_energy": "Zn 97%"}, {"frequency_cm-1": 273, "symmetry": "A1 (∥ c)", "relative_intensity": 52, "raman_active": true, "kinetic_energy": "S 67%, Zn 33%", "motion": "stretches Zn–S"}, {"frequency_cm-1": 273, "symmetry": "E1 (⊥ c)", "relative_intensity": 100, "raman_active": true, "kinetic_energy": "S 67%, Zn 33%", "motion": "stretches Zn–S"}, {"frequency_cm-1": 275, "symmetry": "E2", "relative_intensity": null, "raman_active": true, "kinetic_energy": "S 69%, Zn 31%", "motion": "stretches Zn–S"}, {"frequency_cm-1": 276, "symmetry": "E2", "relative_intensity": null, "raman_active": true, "kinetic_energy": "S 69%, Zn 31%", "motion": "stretches Zn–S"}, {"frequency_cm-1": 278, "symmetry": "E1 (⊥ c)", "relative_intensity": 0, "raman_active": true, "kinetic_energy": "S 72%, Zn 28%", "motion": "stretches Zn–S"}, {"frequency_cm-1": 281, "symmetry": "E1 (⊥ c)", "relative_intensity": 0, "raman_active": true, "kinetic_energy": "S 72%, Zn 28%", "motion": "stretches Zn–S"}, {"frequency_cm-1": 283, "symmetry": "E2", "relative_intensity": null, "raman_active": true, "kinetic_energy": "S 75%, Zn 25%", "motion": "stretches Zn–S"}, {"frequency_cm-1": 287, "symmetry": "E2", "relative_intensity": null, "raman_active": true, "kinetic_energy": "S 75%, Zn 25%", "motion": "stretches Zn–S"}, {"frequency_cm-1": 287, "symmetry": "E1 (⊥ c)", "relative_intensity": 0, "raman_active": true, "kinetic_energy": "S 75%, Zn 25%", "motion": "stretches Zn–S"}, {"frequency_cm-1": 338, "symmetry": "B1", "relative_intensity": null, "raman_active": false, "kinetic_energy": "S 91%", "motion": "stretches Zn–S"}, {"frequency_cm-1": 338, "symmetry": "A1 (∥ c)", "relative_intensity": 0, "raman_active": true, "kinetic_energy": "S 96%", "motion": "stretches Zn–S"}, {"frequency_cm-1": 338, "symmetry": "B1", "relative_intensity": null, "raman_active": false, "kinetic_energy": "S 90%", "motion": "stretches Zn–S"}, {"frequency_cm-1": 339, "symmetry": "A1 (∥ c)", "relative_intensity": 0, "raman_active": true, "kinetic_energy": "S 79%, Zn 21%", "motion": "stretches Zn–S"}, {"frequency_cm-1": 340, "symmetry": "A1 (∥ c)", "relative_intensity": 0, "raman_active": true, "kinetic_energy": "S 80%, Zn 20%", "motion": "stretches Zn–S"}, {"frequency_cm-1": 341, "symmetry": "B1", "relative_intensity": null, "raman_active": false, "kinetic_energy": "S 70%, Zn 30%", "motion": "stretches Zn–S"}, {"frequency_cm-1": 342, "symmetry": "B1", "relative_intensity": null, "raman_active": false, "kinetic_energy": "S 71%, Zn 29%", "motion": "stretches Zn–S"}]}, "measured": ["Measured on ZnS (zincblende, F-43m): zone-centre LO phonon 43.2 meV (4 K).", "Measured on ZnS (β, F-43m): zone-centre LO phonon 352 cm⁻¹.", "Measured on ZnS (zincblende, F-43m): zone-centre LO phonon 351 cm⁻¹ (Raman)."], "ground_state": {"method": "r²SCAN", "program": "dft", "energy_above_hull_meV_per_atom": 0, "magnetic_order": "none"}, "notes_on_the_results": {"notes": ["The Born charges, as means over directions and each element's atoms, are 1.98 for Zn and −1.98 for S."]}, "run_times": {"this_property": ["r²SCAN DFPT Γ-point phonons, permittivity and Born charges with their ground state (16 atoms, 98 k-points, further k-points of its own for the field's response): 97 s on 16 vCPUs (AMD EPYC)."]}}